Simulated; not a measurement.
{"formula": "MnZn2", "space_group": "P-62m", "property": "magnetic ground state among collinear orders", "method": {"name": "r²SCAN", "program": "dft", "known_error": "On metals of V to Ni other than oxides and halides in our tests, it told rightly whether a magnet has a net moment or is an antiferromagnet in 82 of 96, made strong magnets' net moments 14% too large on average, and gave moments to 13 of 22 that have no magnetic order. Its competing phases and elements may have used any of our builds. Put on one zero, their energies agreed within 0.13 meV per atom in nine of ten, but about one magnetic run in fifty ended in another state."}, "notes": ["The moments are spins alone, and a site's is that within a sphere whose radius is about 0.4 of its atom's shortest bond.", "A label such as Zn1 counts that element's sites, in the structure's order.", "Plain r²SCAN's moments in the antiferromagnetic metals that we tested were about right where the measured ones are large, but 1 to 2 μB too high where those are about 2 μB or less. Plain r²SCAN also gives moments, small or large, to many metals that have no magnetic order.", "r²SCAN's large moments on Mn made several metals' volumes over 5% too large in our tests."], "caution": "Some of these results are doubtful; see the notes after them.", "structure": {"cell": {"a": 7.32, "c": 2.743}, "sites": [["Mn", "3f", 0.3577, 0, 0], ["Zn", "1a", 0, 0, 0], ["Zn", "2d", "1/3", "2/3", 0.5], ["Zn", "3g", 0.692, 0, 0.5]], "relaxed_in": "r²SCAN", "starting_structure": "a calculated one from the Alexandria database"}, "values": {"magnetic_order": "antiferromagnetic", "kind_of_order_is_decided_in_this_method": true, "net_moment_μB_per_formula_unit": 0.0, "site_moments_μB": {"Mn": [3.77, -3.77], "Zn1": [0.03, -0.03]}, "list_of_orders": [{"order": "spins opposed in none of the Mn–Mn pairs at 2.79 Å, 1/3 at 3.99 Å and 2/3 at 4.60 Å", "energy_meV_per_magnetic_atom": -4.8}, {"order": "spins opposed in half of the Mn–Mn pairs at 2.79 Å, 1/3 at 3.99 Å and 1/3 at 4.60 Å", "energy_meV_per_magnetic_atom": -1.5}, {"order": "parallel spins", "energy_meV_per_magnetic_atom": 0}, {"order": "spins opposed in none of the Mn–Mn pairs at 2.79 Å, 2/3 at 3.99 Å and none at 4.60 Å", "energy_meV_per_magnetic_atom": 1.8}, {"order": "the ground state's order (spins opposed in all of the Mn–Mn pairs at 2.79 Å, none at 3.99 Å and none at 4.60 Å)", "energy_meV_per_magnetic_atom": 2.5}]}, "ground_state": {"method": "r²SCAN", "program": "dft", "energy_above_hull_meV_per_atom": 5}, "notes_on_the_results": {"notes": ["By their coarse meshes of k-points, the list's energies can be several meV off.", "Another structure of this formula, one built by analogy with a form of MnBe₂, in space group P6_3/mmc, lies 5 meV per atom below the crystal.", "Spins are opposed in all of the Mn–Mn pairs at 2.74 Å. The spins form alternating (001) layers, 2.7 Å apart.", "This is the lowest state found from nine collinear starts. The list's distances and energies, per Mn, are from rougher runs with fewer k-points, on the structure relaxed from parallel spins. With the two compared states relaxed and with the full k-points, this state lies 14.4 meV per Mn below parallel spins. The order that is lowest in the list ends 12.3 meV per Mn above this one. The list leaves out further states, from +17.6 up.", "By our own fit to the orders' energies, the couplings compete. So a non-collinear order, which this search leaves out, may be lower.", "This order ends lower than in the list, after a relaxation that strains the crystal by up to 1.8% and shifts atoms by up to 0.06 Å."]}}